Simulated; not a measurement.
{"formula": "La6PaO12", "space_group": "R-3", "property": "magnetic ground state among collinear orders", "method": {"name": "r²SCAN", "program": "dft", "known_error": "On oxides and halides that come out as metals without a U in our tests, it told rightly whether a magnet has a net moment or is an antiferromagnet in 25 of 44, and gave moments to 32 of 38 that have no magnetic order. Its competing phases and elements may have used any of our builds. Put on one zero, their energies agreed within 0.13 meV per atom in nine of ten, but about one magnetic run in fifty ended in another state."}, "notes": ["The moments are spins alone, and a site's is that within a sphere whose radius is about 0.4 of its atom's shortest bond.", "A label such as O1 counts that element's sites, in the structure's order.", "The values with spin–orbit coupling rest on a further run, with no atom moved and the spins started along c. All the others leave it out.", "Few compounds of Pa have been made, so a missing competing phase is likelier than usual.", "Without a U, r²SCAN can turn an insulating oxide or halide with moments into a metal.", "r²SCAN can give a metal moments that are too large, or that the real one lacks, and can choose the wrong order."], "caution": "Some of these results are doubtful; see the notes after them.", "values": {"magnetic_order": "ferromagnetic", "kind_of_order_is_decided_in_this_method": true, "net_moment_μB_per_formula_unit": 1.0, "magnetisation_T": 0.036, "site_moments_μB": {"O1": 0.15}, "spin_polarisation_at_fermi_level_percent": -96, "whole_band_gap_of_the_insulating_spin_eV": 3.92, "with_spin_orbit": {"sizes_of_spin_moments_μB": {"O": 0.08}, "net_spin_moment_μB_per_formula_unit": 0.98}, "without_it_on_the_same_k_points": {"sizes_of_spin_moments_μB": {"O": {"from": 0.01, "to": 0.15}}, "net_spin_moment_μB_per_formula_unit": 1.0}, "list_of_orders": [{"order": "parallel spins", "energy_meV_per_magnetic_atom": 0}, {"order": "no moments", "energy_meV_per_magnetic_atom": 12.1}]}, "structure": {"cell": {"a": 10.545, "c": 9.957}, "sites": [["La", "18f", 0.0482, 0.2572, 0.6513], ["Pa", "3a", 0, 0, 0], ["O", "18f", 0.0368, 0.2245, 0.4009], ["O", "18f", 0.0398, 0.1984, 0.8938]], "relaxed_in": "r²SCAN", "starting_structure": "a calculated one from the Alexandria database"}, "ground_state": {"method": "r²SCAN", "program": "dft", "energy_above_hull_meV_per_atom": 27}, "notes_on_the_results": {"notes": ["By their coarse meshes of k-points, the list's energies can be several meV off.", "The polarisation is averaged over about 0.1 eV, and is negative since it favours the minority spin.", "This is the lowest state found from seven collinear starts. The list's distances and energies, per magnetic atom, are from rougher runs with fewer k-points, on the structure relaxed from parallel spins. With the two compared states relaxed and with the full k-points, the best other state lies 10.6 meV per magnetic atom higher. The atoms that count as magnetic here are half of the O.", "The ground state's Fermi level lies less than 0.1 eV below a gap of about 3.7 eV, with 1 hole between them for every 19 atoms. It is a half-metal, with its gap in the majority spin."]}}